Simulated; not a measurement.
{"property": "hyperfine couplings of a paramagnetic defect, as ESR and ENDOR would see them", "host": "SiGe, ordered as zinc blende (the real alloy is random)", "formula": "SiGe", "defect": "P on a site of Ge next to an interstitial O", "symbol": "P_Ge–O_i", "charge": 0, "spin_S": "1/2", "method": "Every coupling is calculated by DFT, and not measured, in the plane-wave PAW program VASP 6.6.1 (a patched build), with the tensors as in Szász, Hornos, Marsman and Gali (Phys. Rev. B 88, 075202). Each is under its method's name: the screened hybrid HSE06; DD-PBE0, an unscreened hybrid with a share of 1/ε∞ = 0.081 of exact exchange (with ε∞ from HSE06 in our DFT code); the meta-GGA r²SCAN; or the GGA PBEsol. With less exact exchange a trapped carrier tends to spread further. The cell has 216 sites, on r²SCAN's lattice from our DFT code, with the Γ point alone, a cutoff of 400 eV and the PAW files Ge_GW, O, P_GW and Si_GW. The starting structure and the spin came from an earlier search over sites, shapes and spins, in r²SCAN and HSE06 in our DFT code. HSE06 relaxed it at that spin, aiming at forces under 0.05 eV/Å. Each method was then made self-consistent at that one structure and spin, from HSE06's orbitals. To show the one k-point's error, which is probably smaller in the hybrids, PBEsol was also run on a 2×2×2 Monkhorst–Pack mesh. The contact term includes VASP's perturbative term for the core's polarisation at O, which VASP finds with a GGA's potential in every method. It leaves out the frozen core's polarisation at Ge, P and Si. No quadrupole coupling is given for Ge, as the field gradient there depends too much on the PAW file or on spin–orbit coupling. The calculation is scalar-relativistic, with no spin–orbit coupling, and so has no g shift and no orbital term. It has no vibrations either. Nuclear spins, moments and abundances are from EasySpin's table, after Stone (IAEA INDC(NDS)-0658 and 0650).", "lab_check": "For nuclei other than transition-metal guests' own, the method passed its check against 73 measured couplings of 45 centres: HSE06's median error in a coupling's size was 7%, with 65 within 30%. DD-PBE0's was 7%, r²SCAN's 10% and PBEsol's 19%. HSE06's median error in 16 measured quadrupole couplings' sizes was 8%, and 58 of 71 centres had the point group of their source's model. Signs weren't checked, and many of the measured values were read from abstracts or from others' tables. Another 8 measured centres have no finished calculation.", "known_error": "In tests in HSE06 on a few centres, the largest coupling of the atom with the most spin changed by up to 7% in a cell twice as large (5 centres, in SiC, AlN, Si₃N₄ and HfO₂), by up to 3% with a higher cutoff and finer grids (9 centres), and by under 1% when relaxed further (10). In the first two of those tests, weaker couplings changed by up to 11% and 6%. All of those were at the Γ point. For five more centres in smaller cells of InGaZnO₄, In₂O₃ and ZnO, three of them at a mean-value point, the higher cutoff and finer grids changed none by over 4%. In narrower gaps the spin reaches further, and the errors are larger: for Se⁺ in Si, in PBEsol, 512 sites on a mesh changed the nearest Si's coupling by about 20%, and a weaker one by over a factor of two. Each PAW file was tested on a few small radicals or free ions, against all-electron X2C in PySCF in the same functional, with the coupling's operator by our own code. Each isotope below has VASP's error in a for the worst test with s-like spin, and for the worst with pure p or d spin, whose a comes from polarisation alone, where there was such a test. Those errors are percentages of the all-electron HSE06 value, and a positive one lies on the side away from zero. With p or d spin, much of r²SCAN's and PBEsol's difference from HSE06 in a is this error in the core's treatment, so b and the atoms' spins compare the functionals more fairly. The field gradients weren't tested in that way. Quadrupole couplings of B, Zn, Ga, Ge and In may be somewhat off. Searching 61 defects again, with three times the random moves, found a lower state at 7 of their 183 stable charges (4%).", "definitions": "Couplings are for H = S·A·I, with the state's whole spin S, and include the sign of the isotope's magnetic moment. The isotropic part a is the contact term. The axial part b is half of the dipolar principal value of largest size, so an axial tensor has a + 2b along its axis and a − b across it. At g = 2, 28.0 MHz splits a line by 1 mT. Vzz is the electric field gradient's principal value of largest size, and η is |Vxx − Vyy|/|Vzz|. In the methods other than HSE06, b and Vzz are from the principal values whose axes lie nearest to HSE06's. An atom's spin is the net spin, in electrons, of all the space that is nearer to it than to any other atom, so a vacancy's is shared among its neighbours. The parts by angular momentum are those within its PAW sphere, which misses much of a diffuse orbital and can take in some of a neighbour's. Places are in Å from the defect's middle. They and the axes are in the Cartesian frame of the primitive cell below. A small v is a vacancy.", "notes": ["In the search this charge was never the lowest, at any Fermi level in the gap, so it would be seen only out of equilibrium, as after light or irradiation.", "In HSE06 22% of the net spin lies on the half of the cell's atoms that are furthest from the defect and from its main spins, so its couplings probably depend on the cell's size.", "In PBEsol on the mesh a level is partly filled, or a filled one lies above an empty one, so there the state isn't a gapped ground state at this spin.", "In PBEsol the largest coupling of the atom with the most spin differs between the one k-point and the mesh by 23% of the larger, so the other methods' values may be rough too."], "structure_in_HSE06": {"in_words": "One O lies between the sites, with 1 P at 1.59 Å and 1 Si at 1.64 Å. One P lies 0.50 Å from a 4-fold site of Ge, with 1 O at 1.59 Å and 3 Si at 2.31 to 2.32 Å. Those two atoms are 1.59 Å apart.", "atoms_as_element_x_y_z_spin": ["O 0.50 0.37 0.50 0.03", "P -0.50 -0.37 -0.50 0.12", "Si 1.35 1.49 1.35 0.01", "Si -1.65 1.27 -1.65 0.05", "Si 1.12 -1.51 -1.71 0.07", "Si -1.71 -1.51 1.11 0.07", "Ge 2.65 -0.01 2.65 0.00", "Ge -0.20 2.78 2.61 0.00", "Ge 2.61 2.77 -0.21 0.00"]}, "spin_on_all_atoms_by_element": {"HSE06": {"Ge": 0.28, "O": 0.03, "P": 0.12, "Si": 0.57}, "DD-PBE0": {"Ge": 0.28, "O": 0.02, "P": 0.1, "Si": 0.59}, "r²SCAN": {"Ge": 0.25, "O": 0.03, "P": 0.11, "Si": 0.61}, "PBEsol": {"Ge": 0.29, "O": 0.02, "P": 0.08, "Si": 0.61}, "PBEsol on the mesh": {"Ge": 0.32, "O": 0.02, "P": 0.09, "Si": 0.56}}, "isotopes": {"³¹P": {"I": "1/2", "γ/2π_MHz/T": 17.251, "natural_abundance_percent": 100.0, "tests_on_radicals": {"with s-like spin": {"all_electron_a_in_HSE06_MHz": 1159, "VASP's_error_percent": {"HSE06": 2, "r²SCAN": -4, "PBEsol": 3}}, "with pure p spin": {"all_electron_a_in_HSE06_MHz": 131, "VASP's_error_percent": {"HSE06": 14, "r²SCAN": -21, "PBEsol": 31}}, "VASP's_error_in_b_in_HSE06_percent": -1}}, "¹⁷O": {"I": "5/2", "γ/2π_MHz/T": -5.774, "Q_barn": -0.0256, "natural_abundance_percent": 0.038, "tests_on_radicals": {"with s-like spin": {"all_electron_a_in_HSE06_MHz": -275, "VASP's_error_percent": {"HSE06": 3, "r²SCAN": 15, "PBEsol": 6}}, "with pure p spin": {"all_electron_a_in_HSE06_MHz": -58.8, "VASP's_error_percent": {"HSE06": 5, "r²SCAN": 69, "PBEsol": 19}}, "VASP's_error_in_b_in_HSE06_percent": 2}}, "²⁹Si": {"I": "1/2", "γ/2π_MHz/T": -8.465, "natural_abundance_percent": 4.6832, "tests_on_radicals": {"with s-like spin": {"all_electron_a_in_HSE06_MHz": -416, "VASP's_error_percent": {"HSE06": 1, "r²SCAN": -5, "PBEsol": 2}}, "with pure p spin": {"all_electron_a_in_HSE06_MHz": -145, "VASP's_error_percent": {"HSE06": 3, "r²SCAN": -15, "PBEsol": 8}}, "VASP's_error_in_b_in_HSE06_percent": -1}}, "⁷³Ge": {"I": "9/2", "γ/2π_MHz/T": -1.49, "Q_barn": -0.19, "natural_abundance_percent": 7.73, "tests_on_radicals": {"with s-like spin": {"all_electron_a_in_HSE06_MHz": -209, "VASP's_error_percent": {"HSE06": 1, "r²SCAN": -2, "PBEsol": 1}}, "with pure p spin": {"all_electron_a_in_HSE06_MHz": -60.2, "VASP's_error_percent": {"HSE06": -3, "r²SCAN": -14, "PBEsol": 0}}, "VASP's_error_in_b_in_HSE06_percent": 1}}}, "about_the_shells": "No symmetry was imposed on the runs. The approximate point group has those of the crystal's operations that keep the nearby atoms within 0.07 Å (0.2 Å in a flexible network, if its bonds match), and the main spins and their couplings within 15%, in HSE06 or on a mesh if one was run. Spins and tensors are averaged over it, since the supercell and its k-point often have less symmetry than the defect. Where they split like nuclei by more than that, the group found is too low. A shell is the nuclei of one element that lie about as far from the defect's middle and whose principal values match within about 5% of the largest, by symmetry or by chance. Its values are their mean, and its place, neighbours and axis are those of one of them. Only the defect's own atoms, those with the most spin and the most strongly coupled are given, and none that lies nearly as close to the defect's image in the next cell. The values are for one frozen structure, whose spin can be gathered on fewer atoms than ESR finds. A real centre that hops or tunnels between like distortions shows their average, and one on another of the host's sites may differ.", "approximate_point_group": "Cs", "shells": [{"nucleus": "³¹P", "count": 1, "role": "the defect's own and the one with the most spin in HSE06", "place_Å": "-0.50 -0.37 -0.50", "neighbours": "1 O at 1.59 Å and 3 Si at 2.31 to 2.32 Å", "spin_on_each_atom": {"HSE06": 0.116, "DD-PBE0": 0.103, "r²SCAN": 0.114, "PBEsol": 0.08, "PBEsol on the mesh": 0.093}, "spin_in_its_sphere_in_HSE06": {"s": 0.016, "p": 0.028, "d": 0.012}, "isotropic_a_MHz": {"HSE06": 360, "DD-PBE0": 328, "r²SCAN": 335, "PBEsol": 289, "PBEsol on the mesh": 211}, "axial_b_MHz": {"HSE06": 32.4, "DD-PBE0": 27.2, "r²SCAN": 35.7, "PBEsol": 19.2, "PBEsol on the mesh": 20.8}, "principal_values_in_HSE06_MHz": [425, 329, 326], "axis_of_b_in_HSE06": "0.58 0.58 0.58"}, {"nucleus": "¹⁷O", "count": 1, "role": "the defect's own", "place_Å": "0.50 0.37 0.50", "from_the_nearest_atom_with_the_most_spin_Å": 1.59, "neighbours": "1 P at 1.59 Å and 1 Si at 1.64 Å", "spin_on_each_atom": {"HSE06": 0.027, "DD-PBE0": 0.024, "r²SCAN": 0.026, "PBEsol": 0.019, "PBEsol on the mesh": 0.021}, "spin_in_its_sphere_in_HSE06": {"s": 0.003, "p": -0.001}, "isotropic_a_MHz": {"HSE06": -34.4, "DD-PBE0": -29.8, "r²SCAN": -34.4, "PBEsol": -22.5, "PBEsol on the mesh": -29.9}, "core's_part_of_a_in_HSE06_MHz": -1.01, "axial_b_MHz": {"HSE06": -0.16, "DD-PBE0": -0.18, "r²SCAN": -0.07, "PBEsol": -0.17, "PBEsol on the mesh": -0.29}, "principal_values_in_HSE06_MHz": [-34.8, -34.3, -34.3], "axis_of_b_in_HSE06": "0.70 0.17 0.70", "quadrupole_coupling_eQVzz/h_MHz": {"HSE06": -7.96, "DD-PBE0": -7.76, "r²SCAN": -7.75, "PBEsol": -7.48, "PBEsol on the mesh": -7.49}, "η_in_HSE06": 0.07}, {"nucleus": "²⁹Si", "count": 2, "place_Å": "-1.71 -1.51 1.11", "from_the_nearest_atom_with_the_most_spin_Å": 2.32, "neighbours": "1 P at 2.32 Å and 3 Ge at 2.37 to 2.41 Å", "spin_on_each_atom": {"HSE06": 0.07, "DD-PBE0": 0.063, "r²SCAN": 0.071, "PBEsol": 0.051, "PBEsol on the mesh": 0.05}, "spin_in_its_sphere_in_HSE06": {"s": 0.007, "p": 0.017, "d": 0.002}, "isotropic_a_MHz": {"HSE06": -66.6, "DD-PBE0": -54.5, "r²SCAN": -67.4, "PBEsol": -37.7, "PBEsol on the mesh": -45.5}, "axial_b_MHz": {"HSE06": -5.67, "DD-PBE0": -5.09, "r²SCAN": -5.88, "PBEsol": -4.05, "PBEsol on the mesh": -3.58}, "principal_values_in_HSE06_MHz": [-78.0, -61.1, -60.8], "axis_of_b_in_HSE06": "0.59 0.64 -0.50"}, {"nucleus": "²⁹Si", "count": 1, "place_Å": "-1.65 1.27 -1.65", "from_the_nearest_atom_with_the_most_spin_Å": 2.31, "neighbours": "1 P at 2.31 Å and 3 Ge at 2.39 to 2.41 Å", "spin_on_each_atom": {"HSE06": 0.051, "DD-PBE0": 0.047, "r²SCAN": 0.052, "PBEsol": 0.039, "PBEsol on the mesh": 0.04}, "spin_in_its_sphere_in_HSE06": {"s": 0.003, "p": 0.009, "d": 0.003}, "isotropic_a_MHz": {"HSE06": -30.7, "DD-PBE0": -26.2, "r²SCAN": -33.1, "PBEsol": -17.8, "PBEsol on the mesh": -25.8}, "axial_b_MHz": {"HSE06": -3.42, "DD-PBE0": -3.11, "r²SCAN": -3.67, "PBEsol": -2.5, "PBEsol on the mesh": -2.19}, "principal_values_in_HSE06_MHz": [-37.6, -27.5, -27.2], "axis_of_b_in_HSE06": "0.64 -0.44 0.64"}, {"nucleus": "²⁹Si", "count": 2, "place_Å": "3.92 -1.44 -4.38", "from_the_nearest_atom_with_the_most_spin_Å": 5.98, "neighbours": "4 Ge at 2.40 to 2.41 Å", "spin_on_each_atom": {"HSE06": 0.019, "DD-PBE0": 0.018, "r²SCAN": 0.019, "PBEsol": 0.016, "PBEsol on the mesh": 0.013}, "spin_in_its_sphere_in_HSE06": {"s": 0.003, "p": 0.002, "d": 0.001}, "isotropic_a_MHz": {"HSE06": -29.1, "DD-PBE0": -26.5, "r²SCAN": -29.0, "PBEsol": -21.1, "PBEsol on the mesh": -16.8}, "axial_b_MHz": {"HSE06": -1.17, "DD-PBE0": -1.04, "r²SCAN": -1.29, "PBEsol": -0.81, "PBEsol on the mesh": -0.62}, "principal_values_in_HSE06_MHz": [-31.4, -28.6, -27.2], "axis_of_b_in_HSE06": "-0.34 0.94 -0.01"}, {"nucleus": "²⁹Si", "count": 2, "place_Å": "-1.60 4.07 -4.36", "from_the_nearest_atom_with_the_most_spin_Å": 5.99, "neighbours": "4 Ge at 2.40 to 2.41 Å", "spin_on_each_atom": {"HSE06": 0.014, "DD-PBE0": 0.014, "r²SCAN": 0.015, "PBEsol": 0.013, "PBEsol on the mesh": 0.011}, "spin_in_its_sphere_in_HSE06": {"s": 0.002, "p": 0.002, "d": 0.001}, "isotropic_a_MHz": {"HSE06": -21.2, "DD-PBE0": -19.7, "r²SCAN": -21.7, "PBEsol": -15.9, "PBEsol on the mesh": -13.9}, "axial_b_MHz": {"HSE06": -0.91, "DD-PBE0": -0.84, "r²SCAN": -1.04, "PBEsol": -0.68, "PBEsol on the mesh": -0.54}, "principal_values_in_HSE06_MHz": [-23.0, -20.8, -19.8], "axis_of_b_in_HSE06": "0.91 -0.41 -0.08"}, {"nucleus": "²⁹Si", "count": 2, "place_Å": "-1.60 -4.19 3.91", "from_the_nearest_atom_with_the_most_spin_Å": 5.94, "neighbours": "4 Ge at 2.40 to 2.41 Å", "spin_on_each_atom": {"HSE06": 0.015, "DD-PBE0": 0.015, "r²SCAN": 0.016, "PBEsol": 0.014, "PBEsol on the mesh": 0.012}, "spin_in_its_sphere_in_HSE06": {"s": 0.002, "p": 0.002, "d": 0.001}, "isotropic_a_MHz": {"HSE06": -21.0, "DD-PBE0": -19.5, "r²SCAN": -21.7, "PBEsol": -15.6, "PBEsol on the mesh": -12.9}, "axial_b_MHz": {"HSE06": -0.92, "DD-PBE0": -0.85, "r²SCAN": -1.06, "PBEsol": -0.69, "PBEsol on the mesh": -0.52}, "principal_values_in_HSE06_MHz": [-22.8, -20.6, -19.5], "axis_of_b_in_HSE06": "0.92 -0.12 -0.36"}, {"nucleus": "⁷³Ge", "count": 4, "caution": "Some of these results are doubtful; see the notes after them.", "place_Å": "-5.77 -0.06 5.32", "from_the_nearest_atom_with_the_most_spin_Å": 7.86, "neighbours": "4 Si at 2.40 to 2.41 Å", "spin_on_each_atom": {"HSE06": 0.009, "DD-PBE0": 0.009, "r²SCAN": 0.009, "PBEsol": 0.008, "PBEsol on the mesh": 0.008}, "spin_in_its_sphere_in_HSE06": {"s": 0.003, "p": 0.002}, "isotropic_a_MHz": {"HSE06": -12.4, "DD-PBE0": -13.0, "r²SCAN": -12.0, "PBEsol": -13.6, "PBEsol on the mesh": -8.07}, "axial_b_MHz": {"HSE06": -0.23, "DD-PBE0": -0.21, "r²SCAN": -0.25, "PBEsol": -0.16, "PBEsol on the mesh": -0.15}, "principal_values_in_HSE06_MHz": [-12.8, -12.3, -12.0], "axis_of_b_in_HSE06": "-0.26 0.91 0.32", "notes_on_the_results": {"caution": ["Between the one k-point and the mesh, PBEsol differs by over a third in this shell's largest hyperfine coupling, so every method is rough there."]}}], "agreement_between_methods": {"about": "Each is against HSE06. The overlap is 1 − Σ|s − s′|/Σ(|s| + |s′|) over all atoms, and is 1 where their spins are the same. The counts and the mean are over the shells above that have a principal value of 5 MHz or more in HSE06, and the mean is of the changes' sizes, in the principal value whose axis lies nearest to that of HSE06's largest.", "DD-PBE0": {"overlap_of_the_atoms'_spins": 0.95, "shells_with_the_same_sign_of_a": "8 of 8", "same_strongest_shell": true, "mean_change_in_the_largest_principal_value_percent": 10}, "r²SCAN": {"overlap_of_the_atoms'_spins": 0.96, "shells_with_the_same_sign_of_a": "8 of 8", "same_strongest_shell": true, "mean_change_in_the_largest_principal_value_percent": 3}, "PBEsol": {"overlap_of_the_atoms'_spins": 0.87, "shells_with_the_same_sign_of_a": "8 of 8", "same_strongest_shell": true, "mean_change_in_the_largest_principal_value_percent": 28}}, "host_crystal": {"space_group": "F-43m", "primitive_cell_Å": ["2.7734 -2.7734 0.0000", "-2.7734 0.0000 -2.7734", "2.7734 2.7734 0.0000"], "supercell_matrix": [[3, 6, 3], [3, 0, 3], [3, 0, -3]], "nearest_image_Å": 16.6}, "run_times": ["a rough start in PBEsol or PBEsol+U, an HSE06 relaxation, and the couplings in HSE06 and then in the three other methods, and in PBEsol on a mesh, in VASP (217 atoms): 16,754 s on 32 vCPUs (AMD EPYC)."]}